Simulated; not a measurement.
{"formula": "Sc3Ni2Zn", "space_group": "P4/mmm", "property": "Bader charges", "method": {"name": "r²SCAN, with Bader's analysis of the density", "program": "our DFT code", "known_error": "In our tests on over 100 crystals, our DFT code's and VASP's mean charges of an element differed by 0.01 e in the median, and by about 0.3 e at most, in perchlorates, where our DFT code's match a calculation with all the electrons."}, "notes": ["A Bader charge is not an oxidation state: in a salt it's usually smaller, and in an alloy it also counts how the atoms share the space.", "Our own script averages the atoms' charges, and gives any maximum of the density on a bond between two like atoms of a non-metal or metalloid to those atoms.", "Electrons between the atoms, as in an electride, count as an atom's unless the density has a maximum there."], "values": {"mean_charges_e": {"Sc": 1.47, "Ni": -1.59, "Zn": -1.23}, "mean_basin_volumes_Å3": {"Sc": 11.3, "Ni": 21.3, "Zn": 22.8}}, "structure": {"cell": {"a": 3.2, "c": 9.682}, "sites": [["Sc", "1a", 0, 0, 0], ["Sc", "2g", 0, 0, 0.3174], ["Ni", "2h", 0.5, 0.5, 0.161], ["Zn", "1d", 0.5, 0.5, 0.5]], "relaxed_in": "r²SCAN", "starting_structure": "a calculated one from the Alexandria database"}, "ground_state": {"method": "r²SCAN", "program": "our DFT code", "energy_above_hull_meV_per_atom": 0, "magnetic_order": "none"}, "run_times": {"this_property": ["Our DFT code, r²SCAN single point with Bader charges (6 atoms, 864 k-points): 15 s on 4 vCPUs (AMD EPYC)."]}}